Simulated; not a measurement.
{"formula": "Ba2Pd8P", "space_group": "Amm2", "property": "optical response and colour of a metal", "method": {"name": "r²SCAN", "program": "dft", "known_error": "In our tests on 21 metals, its reflectance near 633 nm missed the measured one by 4 percentage points in the median, but by 19 to 28 in copper, TiN and AuAl₂, and in an earlier test by 38 in VN."}, "notes": ["The spectrum is that of independent particles, without local fields or spin–orbit coupling. The free electrons' damping isn't calculated, but taken as 0.1 eV. The transitions between bands are smeared by 0.1 eV, and their lifetimes, which would smooth peaks and dips, are left out.", "A reflectance is a flat surface's at normal incidence, and the colour is that of its mirror reflection in daylight. They and ε are means over polarisations. The film is free-standing and has that mean ε, and the sunlight is AM1.5G. The sphere is far smaller than the wavelength, and a value for a range is a mean over photon energy.", "The lowest plasmon is taken as the first energy at which ε₁ rises through zero with an ε₂ under 2, or under 5 if that zero is sharp. The strongest peak of energy loss can lie far higher. Over 8 eV ε₁ often grazes zero, so the plasmon can be many eV wide, and another zero could have counted. Its energy hasn't been tested against measurement."], "structure": {"cell": {"a": 4.355, "b": 18.167, "c": 5.412}, "sites": [["Ba", "4d", 0, 0.1205, 0], ["Pd", "2a", 0, 0, 0.4948], ["Pd", "2b", 0.5, 0, 0.8711], ["Pd", "4d", 0, 0.2057, 0.4972], ["Pd", "4e", 0.5, 0.1116, 0.5015], ["Pd", "4e", 0.5, 0.2495, 0.2463], ["P", "2b", 0.5, 0, 0.308]], "relaxed_in": "r²SCAN", "starting_structure": "a guess, made by putting other elements into another crystal's structure, and relaxing or resizing it with learned potentials"}, "values": {"unscreened_plasma_energy_of_free_electrons_eV": 2.88, "least_unscreened_plasma_energy_over_polarisations_eV": 1.71, "polarisation_of_plasmon_and_onset": "along a", "lowest_plasmon_eV": 23.15, "interband_onset_eV": null, "reflectance_percent": {"450 nm": 51, "550 nm": 53, "633 nm": 52, "650 nm": 53}, "permittivity_at_633_nm": {"ε1": 0.25, "ε2": 19}, "interband_ε2": {"0.5 eV": 42, "0.75 eV": 34, "1 eV": 30, "1.25 eV": 28, "1.5 eV": 22, "2 eV": 19, "3 eV": 10, "5 eV": 5.0}, "colour_CIELAB": {"L*": 78, "a*": -1, "b*": 2, "C*": 2}, "sunlight_absorbed_by_an_opaque_piece_percent": 45, "daylight_through_a_10_nm_film_percent": 26, "width_of_hyperbolic_range_eV": 0.0, "absorption_of_a_small_sphere_in_water_um2_per_um3": {"400 to 700 nm": 18, "700 to 1350 nm": 5.7}, "mean_interband_ε2_from_800_to_2500_nm": 30}, "ground_state": {"method": "r²SCAN", "program": "dft", "energy_above_hull_meV_per_atom": 0, "magnetic_order": "none"}, "notes_on_the_results": {"notes": ["The free electrons' plasma energy is 2.88 eV (3.5 along a, 1.7 along b and 3.1 along c). The plasmon is given for light polarised along a, where the crystal conducts best. That polarisation's ε₁ first rises through zero at 1.09 eV, but with an ε₂ of 19 that is too damped to count as a plasmon. The lowest zero that is sharp, or has little loss, is the plasmon at 23.15 eV.", "For light polarised along a, the ε₂ of the transitions between bands is already over 1 at 0.3 eV, the lowest energy that is looked at, so no onset is given. A clear window, in which it stays under 1 just above the plasmon, is looked for only where the plasmon lies under 5 eV.", "At 633 nm, by axis, ε is −1.2 + 24i along a, 3.4 + 16i along b and −1.5 + 17i along c. Depending on the polarisation, it reflects 58% along a, 47% along b and 52% along c, a contrast of 11 points.", "The absorption of a small sphere of it in water has no strong, clear peak between 0.5 and 5 eV, but rises to 87 μm² per μm³ by 5 eV. The sphere's plasmon needs ε₁ near −3.5 and a small ε₂.", "From 5.55 eV to 7.07 eV, ε₁ is negative for one polarisation and positive for another, and that is the widest of several such stretches. But to count as hyperbolic it has to be larger in size than ε₂ in both, and no such range is 0.05 eV wide. Within that stretch it comes nearest at 6.16 eV, where ε is 0.47 + 3.3i along a, −0.39 + 4.0i along b and 0.21 + 4.3i along c."]}, "run_times": {"this_property": ["r²SCAN single point with independent-particle optics (11 atoms, 270 k-points, 135-point k-mesh for the optics, 198 bands, k·p interpolation between the k-points): 3.1 min on 4 vCPUs (AMD EPYC)."]}}